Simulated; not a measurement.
{"formula": "CaCoIr2Ga4", "space_group": "R-3m", "property": "Bader charges", "method": {"name": "r²SCAN, with Bader's analysis of the density", "program": "our DFT code", "known_error": "In our tests on over 100 crystals, our DFT code's and VASP's mean charges of an element differed by 0.01 e in the median, and by about 0.3 e at most, in perchlorates, where our DFT code's match a calculation with all the electrons."}, "notes": ["Sites are numbered by element in the order of the structure's list, and are given only where an element's atoms differ by 0.05 e or more.", "A Bader charge is not an oxidation state: in a salt it's usually smaller, and in an alloy it also counts how the atoms share the space.", "Our own script averages the atoms' charges, and gives any maximum of the density on a bond between two like atoms of a non-metal or metalloid to those atoms.", "Electrons between the atoms, as in an electride, count as an atom's unless the density has a maximum there.", "The values leave out spin–orbit coupling.", "The remaining notes are on the crystal's structure and ground state.", "r²SCAN puts the magnetic metals Cr, Fe and Co too low in energy beside many of their compounds, so one that has been made can seem unstable, most of all where that element is among its competing phases.", "r²SCAN can give a metal moments that are too large, or that the real one lacks, and can choose the wrong order."], "caution": "The crystal's structure or ground state is in some doubt; see the notes after the results.", "values": {"mean_charges_e": {"Ca": 1.42, "Co": 0.04, "Ir": -1.44, "Ga": 0.35}, "charges_of_unlike_sites_e": {"Ga1": 0.6, "Ga2": 0.11}, "mean_basin_volumes_Å3": {"Ca": 14.2, "Co": 11.3, "Ir": 24.0, "Ga": 14.6}}, "structure": {"cell": {"a": 4.171, "c": 26.285}, "sites": [["Ca", "3a", 0, 0, 0], ["Co", "3b", 0, 0, 0.5], ["Ir", "6c", 0, 0, 0.2345], ["Ga", "6c", 0, 0, 0.1351], ["Ga", "6c", 0, 0, 0.4054]], "relaxed_in": "r²SCAN", "starting_structure": "a calculated one from the Alexandria database"}, "ground_state": {"method": "r²SCAN", "program": "our DFT code", "energy_above_hull_meV_per_atom": 68, "magnetic_order": "antiferromagnetic"}, "notes_on_the_results": {"notes": ["The remaining notes are on the crystal's structure and ground state.", "A non-collinear magnetic order, of which none was calculated, is likely to be lower."]}, "run_times": {"this_property": ["Our DFT code, r²SCAN single point with Bader charges (32 atoms, 200 k-points, spin-polarised): 2.9 min on 16 vCPUs (AMD EPYC)."]}}